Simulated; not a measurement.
{"formula": "Cu2ZnSnS4", "space_group": "Pmn2_1", "property": "core-level shift in X-ray photoemission", "of": {"line": "Cu 2p", "reference": "copper, in space group 225"}, "method": {"name": "r²SCAN without spin–orbit coupling, with a core electron taken out of one atom in a supercell of 32 atoms, and the valence electrons relaxed (ΔSCF). Our own script subtracts the reference crystal's result", "program": "VASP 6.6.1, with our DFT code and pydefect 0.10.1 for a charged supercell's images", "known_error": "In our tests on 31 lines of mostly covalent crystals with a gap and no oxygen or halogen, it missed the measured shifts by 0.3 eV on average, usually too high, and by about 0.9 in diamond, AlN and ZnS, while in ionic oxides most shifts were about 1 eV too high."}, "notes": ["The hole leaves the supercell charged. The screening part includes a correction of +0.27 eV for its periodic images, with the electrons' permittivity of 8.3 to 9.3 that our DFT code gives in r²SCAN.", "Counted from the valence band's top, as the known error's measurements of such crystals are too, a shift tells as much of that top as of the atom's charge. Counted from the Fermi level, as most spectra are, the line would lie higher by up to that top's real distance from the conduction band. The top is r²SCAN's, whose error differs between kinds of state, so a small shift between two crystals with unlike tops may be the functional's.", "A positive shift is a higher binding energy than the reference's. The initial-state part is from the level's depth in the ground state, and the screening part is positive where the hole is screened less well than in the reference. Satellites, vibrations and surfaces are left out.", "The level's depth is from the crystal's own cell, and the screening part from two runs of the supercell with the same settings, with the hole and without. There the hole's atom is a species of its own, and the others may have softer PAW files.", "The reference was calculated at its measured structure.", "The remaining notes are on the crystal's structure and ground state.", "A real form can lie above another if it is made at high pressure or temperature. DFT can also misrank two forms, as r²SCAN puts rutile above anatase, and hcp Co above bcc.", "r²SCAN puts Cu's and Ag's filled d levels too high, so such a compound's gap is typically 0.6 to 1.1 eV too narrow, and can close."], "caution": "The crystal's structure or ground state is in some doubt; see the notes after the results.", "values": {"binding_energy_from_the_valence_band_top_eV": 932.31, "binding_energy_shift_eV": -0.39, "initial_state_part_eV": -1.3, "screening_part_eV": 0.92, "counted_from": "the valence band's top", "reference_counted_from": "the Fermi level"}, "structure": {"cell": {"a": 7.607, "b": 6.615, "c": 6.304}, "sites": [["Cu", "4b", 0.2508, 0.1683, 0], ["Zn", "2a", 0, 0.3341, 0.4953], ["Sn", "2a", 0, 0.664, 0.9957], ["S", "2a", 0, 0.3177, 0.867], ["S", "2a", 0, 0.671, 0.383], ["S", "4b", 0.2432, 0.1554, 0.3628]], "relaxed_in": "r²SCAN", "starting_structure": "a calculated one from the Materials Project"}, "ground_state": {"method": "r²SCAN", "program": "our DFT code", "energy_above_hull_meV_per_atom": 10, "magnetic_order": "none"}, "notes_on_the_results": {"notes": ["The remaining notes are on the crystal's structure and ground state.", "Another structure of this formula, a measured one (COD 4328658) in space group I-4, lies 8 meV per atom below the crystal."]}, "run_times": {"this_property": ["Our DFT code, r²SCAN DFPT permittivity and Born charges with their ground state (16 atoms, 96 k-points, further k-points of its own for the field's response): 1.8 min on 16 vCPUs (AMD EPYC).", "pydefect, image-charge correction: 2 s on 4 vCPUs (AMD EPYC).", "Its runs, timed or not, include those on its reference."]}}